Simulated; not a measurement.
{"formula": "AgScSnTe3", "space_group": "P2_1/m", "property": "band gap", "method": {"name": "HSE06, without phonons or spin–orbit coupling, but for the values that name the coupling", "program": "dft", "known_error": "In our tests on 80 compounds of Cu or Ag, HSE06 missed the measured gap by 0.35 eV on average, and was usually too narrow."}, "notes": ["HSE06's band edges were sought on its k-mesh, at points where the ground state's bands lie at or near their edges, and where its own levels pointed to a narrower gap. So a place that symmetry doesn't fix is usually taken from those bands, and is only rough.", "The change that spin–orbit coupling makes to the gap is from HSE06 made self-consistent with it.", "Coordinates of k are in the reciprocal axes of the conventional cell."], "structure": {"cell": {"a": 8.462, "b": 4.213, "c": 9.725, "beta": 104.8}, "sites": [["Ag", "2e", 0.0829, 0.25, 0.0854], ["Sc", "2e", 0.6811, 0.25, 0.6724], ["Sn", "2e", 0.2055, 0.25, 0.7554], ["Te", "2e", 0.0932, 0.25, 0.3714], ["Te", "2e", 0.5694, 0.25, 0.3566], ["Te", "2e", 0.7211, 0.25, 0.9815]], "relaxed_in": "r²SCAN+rVV10", "starting_structure": "a calculated one from the Alexandria database"}, "values": {"band_gap_eV": 0.98, "gap_type": "indirect", "valence_top_at": "near k = (0.25, 0.01, −0.56)", "conduction_bottom_at": "near k = (0, 0.47, 0)", "least_direct_gap_eV": 1.28, "least_direct_gap_at": "zone-boundary point k = (0, 0, 0.5)", "band_gap_with_spin_orbit_eV": 0.83, "least_direct_gap_with_spin_orbit_eV": 1.15}, "ground_state": {"method": "r²SCAN+rVV10", "program": "dft", "energy_above_hull_meV_per_atom": 51, "band_gap_eV": 0.69, "band_gap_with_spin_orbit_eV": 0.56, "magnetic_order": "none"}, "run_times": {"this_property": ["HSE06 single point with band energies, 2 runs (12 atoms): 23 s (12 k-points, bands at 4 k-points) and 46 s (48 k-points, bands at 9 k-points) on 16 vCPUs (AMD EPYC).", "HSE06 single point (12 atoms, 48 k-points): 3.2 min on 16 vCPUs (AMD EPYC).", "HSE06+SOC single point with band energies (12 atoms, 12 k-points, bands at 4 k-points): 1.9 min on 32 vCPUs (AMD EPYC).", "Together these used 2.2 vCPU-hours."]}}